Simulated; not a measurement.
{"formula": "AgAl3As2Te2", "space_group": "P-4m2", "property": "point defect", "of": {"defect": "Te vacancy"}, "method": {"name": "HSE06 supercell at one k-point, with the atoms held where r²SCAN+rVV10 left them after a search in PBEsol, and corrected for its size", "program": "VASP 6.6.1, with our DFT code for the band gap and the permittivities, and pydefect 0.10.1 for the correction", "known_error": "Seven anion vacancies' levels were 0.5 eV from measured ones on average."}, "notes": ["Charges from +2 to −2 were calculated, in a supercell of 64 atoms whose images lie 11.7 Å apart. There, at one mean-value k-point, away from Γ, VASP relaxed 16 defect structures with PBEsol, and then, with r²SCAN+rVV10, the best at each charge that the defect held. A relaxation stops, often at its first step in the second functional, once it is predicted to gain under 4 meV more in the first or 8 meV in the second, and that gain is counted. One that runs out of steps may have up to 50 meV left. The size correction (after Kumagai and Oba) uses a static permittivity of 9.8.", "Only the nearest neighbours are listed, so longer bonds may be left out.", "The remaining notes are on the crystal's structure and ground state.", "r²SCAN+rVV10 puts Cu's and Ag's filled d levels too high, so such a compound's gap is typically 0.6 to 1.1 eV too narrow, and can close."], "caution": "Some of these results are doubtful; see the notes after them.", "structure": {"cell": {"a": 4.123, "c": 12.369}, "sites": [["Ag", "1a", 0, 0, 0], ["Al", "1d", 0, 0, 0.5], ["Al", "2f", 0.5, 0.5, 0.2775], ["As", "2g", 0, 0.5, 0.3886], ["Te", "2g", 0, 0.5, 0.8522]], "relaxed_in": "r²SCAN+rVV10", "starting_structure": "a calculated one, made by putting other elements into a structure from the Materials Project or the Crystallography Open Database and relaxing it with the learned potential PET-OMat"}, "values": {"host_band_gap_eV": 1.53, "stable_charges": [0, -1, -2], "transition_levels": [{"charges": "0/-1", "above_valence_band_eV": 0.78, "below_conduction_band_eV": 0.76}, {"charges": "-1/-2", "above_valence_band_eV": 1.33, "below_conduction_band_eV": 0.2}]}, "ground_state": {"method": "r²SCAN+rVV10", "program": "our DFT code", "energy_above_hull_meV_per_atom": 32, "magnetic_order": "none"}, "notes_on_the_results": {"notes": ["VASP then ran HSE06 on four of the defect's structures and on the perfect cell, with the atoms held. Those are the states that were stable in r²SCAN or might become so, and the hybrid hasn't tested any other charge. The valence-band top is the perfect cell's highest level, moved by r²SCAN's step from its k-point to the true top, and the gap of 1.5 eV is HSE06's by our DFT code. These values leave out spin–orbit coupling, which narrows the ground state's gap by 0.03 eV.", "As the Fermi level rises through the gap, the defect's charge goes from 0 to −1, then −2. (0/−1) lies 0.78 eV above the valence-band top and 0.76 eV below the conduction-band bottom. (−1/−2) lies 1.33 eV above the valence-band top and 0.20 eV below the conduction-band bottom. No positive state was found to be stable in the gap (though the crossing (+1/0) lies only 0.16 eV inside the valence band).", "Counting from the valence-band top, the study from r²SCAN+rVV10's energies, in the same gap, has (0/−1) at 0.75 eV; (−1/−2) at 1.35 eV.", "At a charge of 0, one Ag atom nearby moves 2.3 Å towards the site, and then has 1 Ag at 2.63 Å, 2 Al at 2.68 to 2.71 Å and 1 Te at 2.72 Å, while one other Ag atom moves 2.3 Å towards the site. At a charge of −1, with one unpaired electron and 63% of the atoms' spin on two Al and two Ag, one Ag atom nearby moves 2.1 Å towards the site, and then has 1 Ag at 2.59 Å, 2 Al at 2.66 to 2.71 Å and 1 Te at 2.70 Å, while one other Ag atom moves 2.1 Å towards the site. At a charge of −2, one Ag atom nearby moves 2.0 Å towards the site, and then has 1 Ag at 2.56 Å, 2 Al at 2.62 to 2.68 Å and 1 Te at 2.69 Å, while one other Ag atom moves 2.0 Å towards the site.", "That near the conduction-band bottom, and at so high a charge, (−1/−2) may not lie in the gap at all, given the error of the correction for the cell's size."]}, "run_times": {"this_property": ["Our DFT code, r²SCAN single point, 2 runs (8 atoms): 10 s (50 k-points) and 10 s (243 k-points) on 4 vCPUs.", "Our DFT code, r²SCAN single point with band energies, 2 runs (8 atoms, 50 k-points): 9 s (bands at 10 k-points) and 12 s (bands at 42 k-points) on 4 vCPUs (AMD EPYC).", "Our DFT code, HSE06 single point with band energies (8 atoms, 147 k-points, bands at 3 k-points): 1.8 min on 16 vCPUs (AMD EPYC).", "Our DFT code, r²SCAN single point with band energies (8 atoms, 147 k-points, bands at 4 k-points): 8 s on 4 vCPUs (AMD EPYC).", "Our DFT code, r²SCAN DFPT Γ-point phonons, permittivity and Born charges with their ground state (8 atoms, 128 k-points, 432-point k-mesh for the density and further k-points of its own for the field's response): 54 s on 16 vCPUs (AMD EPYC).", "pydefect, finite-size charge corrections, 19 runs: 2 to 3 s each on 4 vCPUs, summing to 40 s.", "Its runs, timed or not, include those on the perfect crystal, and the semilocal search for the defect's structures."]}}